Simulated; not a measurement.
{"formula": "TaCoIr", "space_group": "C2/m", "property": "Mössbauer parameters", "of": {"nucleus": "193Ir"}, "method": {"name": "r²SCAN", "program": "dft", "known_error": "These runs use the DFT code's usual PAW data, as the ground state did."}, "notes": ["The hyperfine field rests on the calculated magnetic order, leaves out its orbital and dipolar parts, which can be as large, and isn't given as a value. It has hardly been tested at this nucleus, and may be several times off.", "Spin–orbit coupling is left out, which can move the gradients at and beside Ta and Ir. In our tests it moved some heavy elements' by next to nothing, and Bi's in Bi₂Se₃ by over half.", "The gradients are those of the magnetic state, whose order, uneven filling of the orbitals or slight distortion can give a site a gradient or an asymmetry that the structure's symmetry forbids.", "The remaining notes are on the crystal's structure and ground state.", "r²SCAN can give a metal moments that are too large, or that the real one lacks, and can choose the wrong order."], "values": {"sites": {"Ir": {"isomer_shift_mm_per_s": 1.57, "quadrupole_splitting_mm_per_s": -1.25, "Vzz_1e21_V_per_m2": -7.82, "asymmetry": 0.48, "Vzz_axis": "along a", "contact_hyperfine_field_T": null}}}, "structure": {"cell": {"a": 8.255, "b": 4.113, "c": 5.283, "beta": 102.45}, "sites": [["Ta", "4i", 0.3578, 0, 0.194], ["Co", "2a", 0, 0, 0], ["Co", "2c", 0, 0, 0.5], ["Ir", "4i", 0.3152, 0, 0.6881]], "relaxed_in": "r²SCAN", "starting_structure": "a calculated one from the Alexandria database"}, "ground_state": {"method": "r²SCAN", "program": "dft", "energy_above_hull_meV_per_atom": 0, "magnetic_order": "ferromagnetic"}, "notes_on_the_results": {"notes": ["The parameters are for atoms at rest. Velocities are for the γ ray of 73 keV. The splitting has the sign of eQVzz, for the ground level's tabulated quadrupole moment Q of +751 mb (Stone, IAEA, INDC(NDS)-0833, 2021).", "At Ir the calculation gives a contact hyperfine field of +19.7 T, counted as positive along the crystal's net spin moment.", "By Löwdin's projections in the DFT code, Ir's d orbitals hold 7.95 electrons, and dxy + dx²−y² − (dxz + dyz)/2 − dz² is −0.04, with z along the axis of Vzz. These counts move charge from anions to cations, so they compare only between sites with like neighbours, and to about 0.03 electron. A positive imbalance makes Vzz more positive, but uneven p orbitals, which aren't counted, often outweigh it.", "The isomer shift is against Ir metal, from the density at the nucleus by a straight line that is fitted to the measured shifts of 7 sites. So few sites make the known error itself unsure, and five of them are complex ions, which we calculated in salts of our own choice."]}, "run_times": {"this_property": ["r²SCAN single point with electric field gradients (6 atoms, 4,608 k-points, spin-polarised): 3.1 min on 16 vCPUs (Intel Xeon).", "r²SCAN single point with electric field gradients on a coarser k-mesh as a check (6 atoms, 2,160 k-points, spin-polarised): 39 s on 16 vCPUs (Intel Xeon).", "r²SCAN single point (6 atoms, 1,152 k-points, spin-polarised): 60 s on 16 vCPUs (Intel Xeon).", "Together these used 76 vCPU-minutes."]}}